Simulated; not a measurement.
{"formula": "C10H8N2O4S", "space_group": "P-1", "property": "band gap under pressure", "method": {"name": "r²SCAN+rVV10, from cells of slightly less and more volume with the shape and atoms relaxed, at 0 K", "program": "dft", "known_error": "In our tests of r²SCAN on nine mostly stiff crystals without moments, the gap's dE/d ln V was on average 1.0 eV from the measured one and its dE/dP 7 meV per GPa, though a soft crystal's error per GPa can be many times that."}, "notes": ["Its molecules, chains or layers are only weakly bound to one another, so the modulus, and any slope per GPa, is rough.", "The remaining notes are on the crystal's structure and ground state.", "In a crystal of molecules, the gap in r²SCAN+rVV10 was typically 35 to 45% narrower than by G₀W₀ in our tests."], "values": {"gap_slope_with_pressure_meV_per_GPa": -129, "gap_slope_with_log_volume_eV": 2.04, "least_direct_gap_slope_with_log_volume_eV": 1.62, "hydrostatic_bulk_modulus_GPa": 15.8}, "structure": {"cell": {"a": 6.981, "b": 8.152, "c": 9.946, "alpha": 111.55, "beta": 89.87, "gamma": 109.46}, "sites": [["C", "2i", 0.0195, 0.2485, 0.0685], ["C", "2i", 0.0521, 0.2875, 0.8034], ["C", "2i", 0.1073, 0.8666, 0.1883], ["C", "2i", 0.1228, 0.8835, 0.0562], ["C", "2i", 0.1743, 0.4008, 0.062], ["C", "2i", 0.1949, 0.4251, 0.9284], ["C", "2i", 0.2192, 0.4531, 0.6603], ["C", "2i", 0.2279, 0.4525, 0.5171], ["C", "2i", 0.3468, 0.5792, 0.9135], ["C", "2i", 0.3599, 0.5943, 0.7797], ["H", "2i", -0.0025, 0.7711, 0.8296], ["H", "2i", 0.0294, 0.7949, 0.419], ["H", "2i", 0.2146, 0.9679, 0.2848], ["H", "2i", 0.2458, 0.9988, 0.045], ["H", "2i", 0.2805, 0.505, 0.1582], ["H", "2i", 0.4533, 0.6883, 1.0085], ["H", "2i", 0.4738, 0.7106, 0.7634], ["H", "2i", 0.4855, 0.8148, 0.4312], ["O", "2i", 0.1533, 0.9444, 0.5803], ["O", "2i", 0.3339, 0.0345, 0.8209], ["O", "2i", 0.4597, 0.8721, 0.6016], ["O", "2i", 0.4857, 0.201, 0.6711], ["N", "2i", 0.0713, 0.3083, 0.6744], ["N", "2i", 0.2374, 0.4513, 0.4009], ["S", "2i", 0.349, 0.0007, 0.6691]], "relaxed_in": "r²SCAN+rVV10", "starting_structure": "a measured one from the Crystallography Open Database"}, "ground_state": {"method": "r²SCAN+rVV10", "program": "dft", "energy_above_hull_meV_per_atom": 248, "band_gap_eV": 2.22, "magnetic_order": "none"}, "notes_on_the_results": {"notes": ["With 2% less and more volume (steps of 0.02 in ln V), and the shape and atoms relaxed, the pressure changes by +0.34 and −0.29 GPa, which is a bulk modulus of 15.8 GPa. Each 1% of volume changes a by 0.55%, b by 0.42% and c by 0.12%, and the angles too.", "The r²SCAN+rVV10 gap changes by −41 meV when squeezed and by +40 meV when stretched, so dE/d ln V is 2.04 eV and dE/dP is −128.7 meV per GPa.", "The least direct gap changes by −33 meV when squeezed and by +32 meV when stretched, so its dE/d ln V is 1.62 eV and its dE/dP is −102.7 meV per GPa."]}, "run_times": {"this_property": ["r²SCAN+rVV10 relaxation in a fixed cell, 11 runs (50 atoms, 90 k-points): from 15 s (2 steps) to 3.6 min (9 steps) on 16 vCPUs, summing to 16 min.", "r²SCAN+rVV10 single point with band energies, 3 runs (50 atoms, 24 k-points): from 25 s (bands at 53 k-points) to 34 s (bands at 49 k-points) on 16 vCPUs (Intel Xeon), summing to 91 s.", "Together these used 4.8 vCPU-hours."]}}